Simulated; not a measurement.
{"formula": "BaZnGa2Ge", "space_group": "Imm2", "property": "relaxed structure and formation energy", "method": {"name": "r²SCAN", "program": "dft", "known_error": "On alloys and other crystals with few anions or none in our tests, it missed measured formation enthalpies by 0.05 eV per atom and volumes by 1.5% on average. Its competing phases and elements may have used any of our builds. Put on one zero, their energies agreed within 0.13 meV per atom in nine of ten, but about one magnetic run in fifty ended in another state."}, "notes": ["A learned potential took the relaxation's first steps, and DFT finished it. No distortion of lower symmetry was looked for, except any that an order of spins or orbitals brings, so the crystal may be unstable against one.", "The hull is built from a list of measured and predicted phases of these elements, in the same method. Most of those were relaxed by a learned potential and then loosely by DFT, which in a few left the potential's cell as it was.", "The states at the Fermi level are averaged over about 0.1 eV.", "A label such as Ga1 counts that element's sites, in the structure's order.", "The formation energy is relative to bcc Ba, hcp Zn, α-Ga and diamond Ge.", "Our list of phases has no other structure of this formula, so none was compared."], "values": {"formation_energy_eV_per_atom": -0.456, "energy_above_hull_meV_per_atom": 21, "cohesive_energy_eV_per_atom": 3.07, "band_gap_eV": 0.0, "states_at_fermi_level_per_eV_per_atom": 0.2, "unenhanced_sommerfeld_coefficient_mJ_per_K2_per_mol_of_atoms": 0.47, "density_g_per_cm3": 6.25, "volume_Å3_per_atom": 22.04, "magnetic_order": "none", "dimensions_of_bonding": 3, "is_polar": true, "nearest_neighbours_Å": {"Ga–Ge": 2.59, "Ga–Ga": 2.62, "Zn–Ga": 2.62, "Ba–Ge": 3.46}, "neighbours": {"Ba": "4 Ge at 3.46 Å, 8 Ga (2 at 3.48 and 6 at 3.50 Å) and 4 Zn (2 at 3.48 and 2 at 3.50 Å) [1 more Ge at 4.04 Å]", "Zn": "6 Ga (2 at 2.62 and 4 at 3.23 Å), 2 Ge at 2.68 Å and 4 Ba (2 at 3.48 and 2 at 3.50 Å)", "Ga1": "1 Ge at 2.59 Å, 2 Zn at 2.62 Å, 2 Ga at 2.62 Å and 4 Ba at 3.50 Å", "Ga2": "2 Ga at 2.62 Å, 2 Ge at 2.68 Å, 4 Zn at 3.23 Å and 4 Ba (2 at 3.48 and 2 at 3.50 Å)", "Ge": "3 Ga (1 at 2.59 and 2 at 2.68 Å), 2 Zn at 2.68 Å and 4 Ba at 3.46 Å [1 more Ba at 4.04 Å]"}, "lowest_mixture_of_other_formulas": [{"formula": "BaGa4", "space_group": "I4/mmm", "share_of_atoms": 0.5, "formation_energy_eV_per_atom": -0.509, "structure_is_from": "the Materials Project"}, {"formula": "BaZn2Ge2", "space_group": "I4/mmm", "share_of_atoms": 0.5, "formation_energy_eV_per_atom": -0.446, "structure_is_from": "the Materials Project"}], "energy_above_that_mixture_meV_per_atom": 21}, "structure": {"cell": {"a": 4.57, "b": 4.561, "c": 10.574}, "sites": [["Ba", "2a", 0, 0, 0], ["Zn", "2b", 0, 0.5, 0.2515], ["Ga", "2a", 0, 0, 0.3732], ["Ga", "2b", 0, 0.5, 0.7512], ["Ge", "2a", 0, 0, 0.6183]], "relaxed_in": "r²SCAN", "before_relaxation": {"source": "a calculated one from the Alexandria database", "space_group": "Imm2", "cell": {"a": 4.598, "b": 4.599, "c": 10.787}, "sites": [["Ba", "2a", 0, 0, 0], ["Zn", "2b", 0, 0.5, 0.2527], ["Ga", "2a", 0, 0, 0.3752], ["Ga", "2b", 0, 0.5, 0.7513], ["Ge", "2a", 0, 0, 0.6193]]}}, "notes_on_the_results": {"notes": ["No moments survive from a start with parallel spins.", "Its electrons could fill whole bands, but these overlap the next by at least 1.17 eV."]}, "run_times": {"relaxation_and_ground_state": ["The learned potential PET-MAD, first guess at the structure, which DFT may not use (5 atoms): 15 s on 4 vCPUs (AMD EPYC).", "r²SCAN single point, 4 runs (5 atoms): from 8 s (75 k-points, spin-polarised) to 17 s (864 k-points) on 4 vCPUs (AMD EPYC), summing to 47 s.", "r²SCAN relaxation (5 atoms, 320 k-points, 5 steps): 19 s on 4 vCPUs (AMD EPYC).", "r²SCAN single point with band energies (5 atoms, 432 k-points, bands at 326 k-points): 38 s on 4 vCPUs (AMD EPYC).", "Together these used 7.9 vCPU-minutes."]}}